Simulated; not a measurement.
{"formula": "NiCuAl", "space_group": "Cmcm", "property": "relaxed structure and formation energy", "method": {"name": "r²SCAN", "program": "dft", "known_error": "On alloys and other crystals with few anions or none in our tests, it missed measured formation enthalpies by 0.05 eV per atom and volumes by 1.5% on average. Its competing phases and elements may have used any of our builds. Put on one zero, their energies agreed within 0.13 meV per atom in nine of ten, but about one magnetic run in fifty ended in another state."}, "notes": ["The hull is built from a list of measured and predicted phases of these elements, in the same method. Most of those were relaxed by a learned potential and then loosely by DFT, which in a few left the potential's cell as it was.", "In our tests the cohesive energies of 22 transition metals missed by 0.4 eV per atom on average, and a compound carries its elements' errors in proportion.", "The states at the Fermi level are averaged over about 0.1 eV.", "The formation energy is relative to ferromagnetic fcc Ni, fcc Cu and fcc Al.", "Our list of phases has no other structure of this formula, so none was compared."], "caution": "Some of these results are doubtful; see the notes after them.", "values": {"formation_energy_eV_per_atom": -0.413, "energy_above_hull_meV_per_atom": 37, "cohesive_energy_eV_per_atom": 4.46, "band_gap_eV": 0.0, "states_at_fermi_level_per_eV_per_atom": 0.26, "unenhanced_sommerfeld_coefficient_mJ_per_K2_per_mol_of_atoms": 0.61, "density_g_per_cm3": 7.07, "volume_Å3_per_atom": 11.68, "magnetic_order": "none", "dimensions_of_bonding": 3, "is_polar": false, "nearest_neighbours_Å": {"Cu–Cu": 2.47, "Ni–Al": 2.47}, "neighbours": {"Ni": "6 Al at 2.47 Å, 4 Cu (2 at 2.53 and 2 at 2.83 Å) and 2 Ni at 2.65 Å", "Cu": "4 Cu at 2.47 Å, 4 Al (2 at 2.49 and 2 at 2.71 Å) and 4 Ni (2 at 2.53 and 2 at 2.83 Å)", "Al": "6 Ni at 2.47 Å, 4 Cu (2 at 2.49 and 2 at 2.71 Å) and 2 Al at 2.81 Å"}, "lowest_mixture_of_other_formulas": [{"formula": "NiAl", "space_group": "Pm-3m", "share_of_atoms": 0.667, "formation_energy_eV_per_atom": -0.676, "structure_is_from": "the Materials Project"}, {"formula": "Cu", "share_of_atoms": 0.333}], "energy_above_that_mixture_meV_per_atom": 37}, "structure": {"cell": {"a": 3.075, "b": 11.824, "c": 3.853}, "sites": [["Ni", "4c", 0, 0.0771, 0.25], ["Cu", "4c", 0, 0.7473, 0.25], ["Al", "4c", 0, 0.4135, 0.25]], "relaxed_in": "r²SCAN", "before_relaxation": {"source": "a calculated one from the Alexandria database", "space_group": "Cmcm", "cell": {"a": 2.76, "b": 12.848, "c": 4.1}, "sites": [["Ni", "4c", 0, 0.0654, 0.25], ["Cu", "4c", 0, 0.7318, 0.25], ["Al", "4c", 0, 0.4043, 0.25]]}}, "notes_on_the_results": {"notes": ["DFT reaches this structure both by itself and after a learned potential has taken the relaxation's first steps. No distortion of lower symmetry was looked for, except any that an order of spins or orbitals brings, so the crystal may be unstable against one.", "The crystal's relaxation moved far from the starting structure.", "No lower state came from starting with parallel spins."]}, "run_times": {"relaxation_and_ground_state": ["The learned potential PET-OMat, first guess at the structure, which DFT may not use (6 atoms): 8 s on 4 vCPUs (Intel Xeon).", "r²SCAN single point, 6 runs (6 atoms): from 4 s (450 k-points, light settings) to 17 s (1,536 k-points) on 4 vCPUs, summing to 56 s.", "r²SCAN relaxation, 4 runs (6 atoms): from 8 s (216 k-points, 3 steps) to 25 s (1,536 k-points, 6 steps) on 4 vCPUs (Intel Xeon), summing to 73 s.", "r²SCAN single point with band energies (6 atoms, 640 k-points, bands at 506 k-points): 12 s on 4 vCPUs (Intel Xeon 6975P-C).", "Together these used 9.9 vCPU-minutes."]}}